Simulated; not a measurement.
{"material": "amorphous B₅₃C₄₀Si₇ at 2.475 g/cm³", "family": "covalent amorphous films", "design": {"base": "B", "second": "C", "second_percent": 40, "third": "Si", "third_percent": 7, "fourth": null, "fourth_percent": 0, "packing": 90}, "nominal_atomic_percent": {"B": 53.0, "C": 40.0, "Si": 7.0}, "method": "One cell of this glass, which learned potentials quenched from the melt and DFT then relaxed. One cell's values scatter about the glass's. Springs hindered gas molecules from forming while it was hot, and where there is Si they also hinder any O from bonding to C or H. The density is an input. So fast a quench leaves far more dangling bonds than a real film has, and the composition may really crystallise or unmix. VASP then calculated the cells in r²SCAN+rVV10 at one k-point, without spin. A cell counts as relaxed if no force is over 0.15 eV/Å. A learned potential proposes how the ions follow a strain or a field, and directions in which it slides are pinned. That can leave one cell's modulus a fifth too high. The moduli are Voigt's averages, an upper bound. Neighbours are counted within 0.4 Å of the sum of their covalent radii but not across four-membered rings, and their means are over the atoms other than hydrogen. The mean bond length averages each kind of bond's median, and leaves out bonds to hydrogen. The formation energy is from the elements' crystals and molecules, whose runs had their own cutoff and k-meshes, with no correction. The electrons' responses are plain r²SCAN's. The spectrum is of independent electrons on a finer mesh, with the empty bands raised by HSE06's shift. The index is at 633 nm, from ε∞ in a finite field, with that spectrum's dispersion. A defect's absorption can pull a cell's index below √ε∞.", "check_against_measurements": {"summary": "Against measurements on deposited films, at their measured densities, this method's mean error, and its root-mean-square error in a change, were: Young's modulus 15% high and 31% (9 cases, and 4 with no value); index 31% high and 76% (10 cases, and 7 with no value); dielectric constant κ 4% low and 23% (13 cases, and 1 with no value). Over amorphous materials of all sorts, they were 1% high and 2% for 50 bond lengths, and 1% high and 13% for 53 coordination numbers. The index did no better than predicting no change. No formation energy or thermal conductivity was compared.", "properties": {"Young's modulus": {"bar": "missed, with an error in a change of 31%, against a bar of 22% and 143% for predicting no change", "least_change_taken_as_resolved": "37%"}, "dielectric constant κ": {"bar": "missed, with an error in a change of 23%, against a bar of 15% and 40% for predicting no change", "least_change_taken_as_resolved": "27%"}, "mean bond length": {"bar": "missed, with an error in a change of 2.7% among films, against a bar of 2% and 22% for predicting no change", "least_change_taken_as_resolved": "4%"}, "mean coordination number": {"bar": "missed, with an error in a change of 13% (15% among films), against a bar of 10% and 69% for predicting no change", "least_change_taken_as_resolved": "17%"}}, "failed": {"refractive index": "an error in a change of 76%, against a bar of 3.5% and 18% for predicting no change"}}, "atoms_in_the_cell": {"B": 54, "C": 41, "Si": 7}, "density_g_per_cm3": 2.475, "youngs_modulus_gpa": 312.609, "mean_coordination": 4.118, "mean_bond_length_angstrom": 1.683, "formation_energy_ev_per_atom": 0.257, "pressure_gpa": -1.831, "bulk_modulus_gpa": 195.366, "shear_modulus_gpa": 126.736, "failures": [], "structure_from_the_learned_potential": {"cubic_cell_side_angstrom": 9.487, "positions_angstrom": {"B": [[3.035, 4.287, 1.367], [8.878, 5.334, 7.351], [7.863, 0.751, 6.478], [4.349, 4.473, 5.831], [1.801, 7.574, 4.601], [8.147, 0.714, 2.482], [0.353, 7.416, 3.23], [5.563, 6.98, 5.104], [6.639, 6.25, 6.35], [5.177, 1.971, 5.597], [5.298, 6.107, 7.639], [6.871, 4.153, 5.499], [5.958, 8.9, 7.258], [8.661, 3.079, 7.526], [0.55, 5.122, 2.069], [3.066, 8.34, 3.466], [2.399, 5.787, 6.508], [0.265, 1.101, 3.683], [2.04, 1.376, 1.779], [0.109, 2.929, 1.543], [5.468, 4.9, 0.59], [6.972, 6.658, 0.447], [6.181, 1.542, 3.738], [4.892, 8.0, 8.291], [2.228, 9.481, 8.098], [4.589, 7.837, 1.434], [6.129, 0.368, 4.988], [1.511, 3.718, 6.34], [9.138, 2.467, 4.86], [3.475, 6.935, 8.724], [1.971, 2.337, 9.201], [0.95, 2.702, 3.666], [3.972, 2.722, 4.085], [4.626, 0.691, 0.373], [8.798, 2.339, 3.014], [2.688, 0.805, 4.549], [3.779, 8.527, 6.055], [3.493, 4.319, 8.322], [5.026, 2.79, 1.576], [4.196, 0.63, 2.452], [0.199, 0.46, 0.347], [2.475, 5.043, 3.96], [5.906, 8.029, 2.789], [1.018, 4.207, 9.11], [7.334, 2.793, 3.681], [7.519, 8.519, 0.361], [0.903, 7.39, 8.33], [6.58, 7.323, 7.727], [2.464, 6.465, 1.91], [2.754, 2.415, 6.598], [6.733, 7.947, 6.003], [8.011, 4.279, 0.358], [0.882, 2.218, 7.06], [6.945, 9.366, 3.509]], "C": [[1.828, 6.098, 5.063], [3.615, 1.806, 5.366], [1.089, 8.859, 9.032], [3.259, 0.691, 1.137], [5.906, 6.653, 3.568], [1.818, 1.426, 3.343], [9.163, 6.004, 3.074], [5.303, 8.692, 5.718], [6.781, 4.185, 3.891], [3.774, 4.255, 4.348], [9.019, 6.681, 8.215], [6.975, 5.251, 1.047], [2.095, 5.028, 2.391], [0.02, 4.357, 0.829], [6.194, 7.872, 1.113], [7.655, 3.21, 8.701], [3.374, 7.047, 0.786], [4.586, 4.297, 1.668], [4.985, 5.943, 6.125], [1.81, 7.712, 2.666], [5.245, 8.704, 0.194], [2.517, 3.863, 9.431], [8.22, 0.308, 0.911], [0.904, 1.82, 0.766], [2.333, 6.893, 7.689], [7.626, 9.08, 5.328], [0.48, 4.02, 7.619], [5.408, 2.031, 0.208], [3.253, 8.269, 7.542], [6.907, 0.553, 7.647], [2.17, 1.568, 7.82], [3.029, 4.249, 6.814], [7.808, 7.329, 8.786], [2.672, 8.766, 4.957], [8.855, 1.97, 6.38], [4.832, 1.954, 2.941], [4.387, 8.637, 2.787], [7.905, 5.236, 6.129], [4.965, 4.888, 8.609], [5.687, 3.312, 6.227], [0.767, 3.663, 4.872]], "Si": [[7.136, 1.452, 9.245], [0.049, 5.345, 4.833], [2.275, 8.578, 0.951], [5.849, 3.277, 8.116], [5.102, 4.917, 3.319], [8.98, 8.914, 4.132], [7.367, 5.65, 2.898]]}}, "structure_relaxed_by_dft": {"cubic_cell_side_angstrom": 9.487, "positions_angstrom": {"B": [[3.026, 4.264, 1.352], [8.89, 5.318, 7.339], [7.852, 0.794, 6.459], [4.323, 4.48, 5.825], [1.872, 7.55, 4.587], [8.156, 0.752, 2.489], [0.347, 7.379, 3.263], [5.579, 6.945, 5.092], [6.668, 6.281, 6.358], [5.185, 1.948, 5.591], [5.289, 6.059, 7.626], [6.881, 4.146, 5.473], [5.925, 8.903, 7.288], [8.674, 3.1, 7.541], [0.552, 5.132, 2.054], [3.082, 8.379, 3.49], [2.373, 5.772, 6.514], [0.297, 1.076, 3.634], [2.066, 1.401, 1.787], [0.142, 2.949, 1.575], [5.445, 4.883, 0.573], [6.897, 6.674, 0.443], [6.211, 1.548, 3.773], [4.873, 7.998, 8.316], [2.238, 0.022, 8.119], [4.516, 7.874, 1.428], [6.102, 0.352, 4.968], [1.487, 3.712, 6.301], [9.09, 2.507, 4.853], [3.429, 6.949, 8.729], [1.944, 2.324, 9.19], [0.981, 2.725, 3.665], [3.995, 2.723, 4.086], [4.597, 0.696, 0.364], [8.832, 2.35, 3.042], [2.727, 0.828, 4.545], [3.772, 8.548, 6.075], [3.464, 4.286, 8.31], [5.036, 2.772, 1.562], [4.243, 0.648, 2.453], [0.193, 0.465, 0.364], [2.475, 5.039, 3.941], [5.935, 8.056, 2.828], [1.009, 4.18, 9.093], [7.359, 2.784, 3.74], [7.566, 8.486, 0.386], [0.904, 7.421, 8.34], [6.512, 7.299, 7.799], [2.455, 6.458, 1.923], [2.73, 2.455, 6.581], [6.722, 7.96, 5.995], [7.997, 4.27, 0.367], [0.909, 2.23, 7.015], [6.957, 9.352, 3.495]], "C": [[1.826, 6.09, 5.051], [3.629, 1.81, 5.379], [1.093, 8.861, 9.075], [3.271, 0.717, 1.15], [5.905, 6.65, 3.555], [1.846, 1.436, 3.343], [9.153, 6.008, 3.032], [5.287, 8.709, 5.724], [6.774, 4.188, 3.864], [3.759, 4.253, 4.336], [9.016, 6.692, 8.223], [6.956, 5.253, 1.012], [2.113, 5.03, 2.369], [0.021, 4.355, 0.822], [6.163, 7.875, 1.092], [7.657, 3.207, 8.701], [3.343, 7.039, 0.781], [4.576, 4.265, 1.646], [4.99, 5.923, 6.109], [1.837, 7.677, 2.741], [5.221, 8.704, 0.199], [2.515, 3.809, 9.429], [8.205, 0.32, 0.91], [0.9, 1.81, 0.793], [2.307, 6.892, 7.68], [7.631, 9.094, 5.351], [0.473, 4.061, 7.611], [5.41, 2.012, 0.185], [3.261, 8.305, 7.557], [6.897, 0.534, 7.636], [2.154, 1.572, 7.812], [3.029, 4.243, 6.816], [7.855, 7.363, 8.796], [2.676, 8.772, 4.975], [8.844, 1.989, 6.367], [4.868, 1.962, 2.935], [4.366, 8.635, 2.779], [7.914, 5.259, 6.11], [4.942, 4.859, 8.599], [5.726, 3.279, 6.214], [0.756, 3.683, 4.847]], "Si": [[7.147, 1.456, 9.252], [0.008, 5.355, 4.801], [2.272, 8.586, 1.006], [5.833, 3.281, 8.115], [5.092, 4.885, 3.297], [8.973, 8.936, 4.145], [7.355, 5.65, 2.889]]}}, "run_times": ["melt and quenches on learned NEPs in LAMMPS, and an anneal on PET-MAD-S 1.6, 6 runs (98 to 102 atoms): 5,452 to 5,950 s each on 4 vCPUs (AMD EPYC).", "r²SCAN+rVV10 relaxation in VASP, 6 runs (98 to 102 atoms): 224 to 783 s each on 16 vCPUs (AMD EPYC, Intel Xeon).", "r²SCAN response to a field in VASP, 4 runs (98 to 102 atoms): 476 to 787 s each on 16 vCPUs (AMD EPYC, Intel Xeon).", "r²SCAN+rVV10 force constants in VASP, 3 runs (98 to 102 atoms): 371 to 500 s each on 16 vCPUs (AMD EPYC).", "r²SCAN+rVV10 elastic constants in VASP, 6 runs (98 to 102 atoms): 410 to 1,063 s each on 16 vCPUs (AMD EPYC, Intel Xeon).", "HSE06 levels in VASP, 4 runs (98 to 102 atoms): 41 to 58 s each on 16 vCPUs (AMD EPYC, Intel Xeon).", "r²SCAN optical spectrum in VASP, 4 runs (98 to 102 atoms): 190 to 253 s each on 16 vCPUs (AMD EPYC, Intel Xeon).", "r²SCAN+rVV10 force constants in VASP, with no result: 300 s on 16 vCPUs (AMD EPYC)."]}